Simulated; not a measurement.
{"guest": "B", "face": "tetragonal MoSi₂(112)", "about": "B in place of Mo, from the face inwards. That bears on whether it gathers at the face of a growing film of MoSi2, or is buried in it. The face was cut from the crystal with a = 3.22, c = 7.87 Å, with Si outermost. Its outer atoms shift off their symmetric places, in patterns that lie within 0.02 eV a cell of one another.", "method": "Plane-wave PAW DFT in VASP 6.6.1, with its usual datasets at 450 eV. rev-vdW-DF2 made the structures, from the proposals of the learned potential PET-MAD. RPBE, BEEF-vdW and r²SCAN+rVV10 are single points on those, with all lengths scaled to each one's own lattice. The face is an ideal one, in a small cell with no other defect, and energies are electronic unless they say otherwise. The slab is Mo20Si48, 10.3 Å thick with its lowest 20 atoms held, in a cell of 0.83 nm² by 24 Å. Its k-mesh is 3×2 shifted for structures and 4×4 shifted for energies, which are extrapolated from a Gaussian smearing of 0.2 eV, and have a dipole correction. The slab's runs have no spin, and each state was tested for a magnet from one start in rev-vdW-DF2. As the clean slab relaxed, an atom moved by 0.34 Å from the ideal cut. Against rev-vdW-DF2's, lengths are +0.5% in RPBE, +0.0% in BEEF-vdW, -0.5% in r²SCAN+rVV10. The guest is counted from BH3 less 3/2 H2, in the gas, and the atom that it replaces from solid Mo, which needn't be in equilibrium with this compound.", "search": "One Mo atom was replaced in each of 3 of its planes. At each site, PET-MAD relaxed 32 starts up to 1.5 Å off the site, and DFT the lowest one or two that stayed within 2.4 Å of it and left the other atoms on theirs. Any structure in which whole planes of the film had slid was set aside, even if lower, since these values are for the unfaulted film. The guest may be lower between the atoms, on top of the face, or where a neighbour has filled the site, none of which is sought here, and nor is any barrier.", "known_errors": ["Our check against measurements, mostly quoted ones, had only lone atoms in pure metals, with no halogen and only two on a lattice site. It added the interstitials' zero-point energies. For the deepest H's energy against the enthalpy of solution in the bulk, in 14 cases (H), rev-vdW-DF2 was off by a mean 0.11 eV (24% of their mean size), and by 21% in the changes between them, which met our mark. The first figure is 42% in RPBE, 52% in BEEF-vdW and 23% in r²SCAN+rVV10. For the face's state against the deepest, beside the enthalpy of segregation, in 15 cases (C, S, Si and H), rev-vdW-DF2 was off by a mean 0.29 eV (23% of their mean size), and by 56% in the changes between them, which missed our mark. The first figure is 25% in RPBE, 25% in BEEF-vdW and 30% in r²SCAN+rVV10. Those on a lattice site were off by 0.70 eV (50%) and 0.75 eV (79%), against measurements that we had marked beforehand as weak.", "In random samples, the differences between a case's states and tops moved by a mean 0.01 eV (1% of their mean size) and at most 0.10 eV, in 174 cases, with two more k-points each way in rev-vdW-DF2. Lone atoms' formation energies then moved by a mean 0.01 eV (1% of their mean size) and at most 0.14 eV, in 171 cases. The Bader charges' grid wasn't tested.", "Our DFT code, a second code with its own datasets, differed on the energies between states and tops by a mean 0.02 eV (1% of their mean size) and at most 0.14 eV, in 122 cases, and in r²SCAN+rVV10 by a mean 0.02 eV (1% of their mean size) and at most 0.15 eV, in 122 cases. It didn't repeat the formation energies.", "On lattice sites, a larger slab moved those differences in rev-vdW-DF2 by a mean 0.11 eV (13% of their mean size) and at most 0.53 eV, in 18 cases, and the formation energies by a mean 0.09 eV (5% of their mean size) and at most 0.59 eV, in 20 cases.", "Between the atoms, a larger slab moved those differences in rev-vdW-DF2 by a mean 0.08 eV (4% of their mean size) and at most 0.37 eV, in 9 cases, and the formation energies by a mean 0.05 eV (4% of their mean size) and at most 0.20 eV, in 9 cases.", "With three times the starts, on the same potential, 1 of 119 states and 1 of 15 tops were new or over 0.05 eV lower."], "sites": [{"site_under_the_outermost_atoms_Å": 1.1, "the_guest_lies": "beside or over the vacancy, rather than in it", "formation_energy_eV": {"rev-vdW-DF2": 2.86, "RPBE": 3.19, "BEEF-vdW": 3.12, "r²SCAN+rVV10": 3.33, "range": "0.47 eV, 15% of their mean size", "signs": "agree"}, "energy_over_that_at_5.0_Å_eV": {"rev-vdW-DF2": -1.1, "RPBE": -1.03, "BEEF-vdW": -1.22, "r²SCAN+rVV10": -1.26, "range": "0.23 eV, 20% of their mean size", "signs": "agree"}, "in_rev-vdW-DF2": {"move_off_the_site_Å": 1.09, "height_over_the_clean_face's_outermost_atoms_Å": -1.85, "nearest_neighbours_Å": {"Si": [2.04, 2.08, 2.14, 2.3], "Mo": [2.31]}, "bader_charge_e": -1.36, "largest_move_of_a_film_atom_Å": 1.19, "it_and_its_neighbours_Å": "B 0.00 0.00 -1.85; Si -1.58 1.23 -1.48; Si 0.87 -0.10 -3.73; Si -1.30 -1.09 -0.54; Si 0.67 2.12 -2.46; Mo -1.48 -1.23 -3.13"}}, {"site_under_the_outermost_atoms_Å": 3.1, "the_guest_lies": "beside or over the vacancy, rather than in it", "formation_energy_eV": {"rev-vdW-DF2": 2.56, "RPBE": 2.83, "BEEF-vdW": 2.87, "r²SCAN+rVV10": 3.08, "range": "0.52 eV, 18% of their mean size", "signs": "agree"}, "energy_over_that_at_5.0_Å_eV": {"rev-vdW-DF2": -1.4, "RPBE": -1.39, "BEEF-vdW": -1.47, "r²SCAN+rVV10": -1.51, "range": "0.12 eV, 8% of their mean size", "signs": "agree"}, "in_rev-vdW-DF2": {"move_off_the_site_Å": 0.86, "height_over_the_clean_face's_outermost_atoms_Å": -3.75, "nearest_neighbours_Å": {"Si": [2.01, 2.1, 2.13, 2.28], "Mo": [2.43]}, "bader_charge_e": -1.22, "largest_move_of_a_film_atom_Å": 1.35, "it_and_its_neighbours_Å": "B 0.00 0.00 -3.75; Si 0.51 -0.08 -1.81; Si 0.57 -0.14 -5.76; Si -1.85 1.05 -3.67; Si 0.46 2.14 -4.37; Mo -1.71 -1.23 -4.97"}}, {"site_under_the_outermost_atoms_Å": 5.0, "the_guest_lies": "beside or over the vacancy, rather than in it", "formation_energy_eV": {"rev-vdW-DF2": 3.96, "RPBE": 4.22, "BEEF-vdW": 4.34, "r²SCAN+rVV10": 4.59, "range": "0.63 eV, 15% of their mean size", "signs": "agree"}, "in_rev-vdW-DF2": {"move_off_the_site_Å": 1.33, "height_over_the_clean_face's_outermost_atoms_Å": -5.23, "nearest_neighbours_Å": {"Si": [1.99, 2.0, 2.1], "Mo": [2.26]}, "bader_charge_e": -1.36, "largest_move_of_a_film_atom_Å": 0.28, "it_and_its_neighbours_Å": "B 0.00 0.00 -5.23; Si -1.67 -0.05 -4.16; Si 0.90 -1.30 -6.46; Si 0.71 -1.27 -3.72; Mo -1.46 -0.08 -6.96"}}], "doubts": ["Some of these results are doubtful; see the notes after them."], "notes_on_the_results": {"doubts": ["The state at 1.1 Å isn't the lowest that was found. A structure with one of the film's atoms moved by over 1.5 Å lies 0.57 eV lower, in rev-vdW-DF2 on the structures' mesh, and such structures weren't sought for themselves.", "The state at 3.1 Å has one of the film's atoms 1.3 Å off its site, so its energy includes that rearrangement.", "The state at 3.1 Å isn't the lowest that was found. A structure with the guest over 2.4 Å from the site lies 0.06 eV lower, in rev-vdW-DF2 on the structures' mesh, and such structures weren't sought for themselves.", "The state at 5.0 Å isn't the lowest that was found. A structure with the guest over 2.4 Å from the site lies 0.98 eV lower, in rev-vdW-DF2 on the structures' mesh, and such structures weren't sought for themselves."]}, "run_times": ["rev-vdW-DF2 single points on a crystal at several volumes in VASP, 2 runs (1 to 3 atoms): 353 to 444 s each on 16 vCPUs (AMD EPYC).", "RPBE single points on a crystal at several volumes in VASP, 2 runs (1 to 3 atoms): 25 to 72 s each on 16 vCPUs (AMD EPYC).", "BEEF-vdW single points on a crystal at several volumes in VASP, 2 runs (1 to 3 atoms): 420 to 454 s each on 16 vCPUs (AMD EPYC).", "r²SCAN+rVV10 single points on a crystal at several volumes in VASP, 2 runs (1 to 3 atoms): 94 to 568 s each on 16 vCPUs (AMD EPYC).", "a search with the learned potential PET-MAD, 4 runs (68 atoms): 56 to 127 s each on 16 vCPUs (AMD EPYC).", "rev-vdW-DF2 relaxation of a slab in VASP, with the learned potential PET-MAD choosing the steps, 11 runs (68 atoms): 593 to 1,314 s each on 16 vCPUs (AMD EPYC, Intel Xeon).", "rev-vdW-DF2 single point on a slab in VASP, with Bader's charges by critic2, 4 runs (68 atoms): 455 to 788 s each on 16 vCPUs (AMD EPYC, Intel Xeon).", "RPBE, BEEF-vdW and r²SCAN+rVV10 single points on a slab in VASP, 4 runs (68 atoms): 2,379 to 3,707 s each on 16 vCPUs (AMD EPYC, Intel Xeon).", "rev-vdW-DF2 test for spin in VASP, 4 runs (68 atoms): 901 to 1,175 s each on 16 vCPUs (AMD EPYC, Intel Xeon).", "rev-vdW-DF2 relaxation of a molecule, and its single points in four functionals, in VASP, 2 runs (2 to 4 atoms): 132 to 462 s each on 16 vCPUs (AMD EPYC)."]}